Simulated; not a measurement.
{"formula": "Cu3TaS4", "space_group": "P-43m", "property": "core-level shift in X-ray photoemission", "of": {"line": "Ta 4f", "reference": "tantalum, in space group 229"}, "method": {"name": "r²SCAN without spin–orbit coupling, with a core electron taken out of one atom in a supercell of 32 atoms, and the valence electrons relaxed (ΔSCF). Our own script subtracts the reference crystal's result", "program": "VASP 6.6.1, with our DFT code and pydefect 0.10.1 for a charged supercell's images", "known_error": "In our tests on 31 lines of mostly covalent crystals with a gap and no oxygen or halogen, it missed the measured shifts by 0.3 eV on average, usually too high, and by about 0.9 in diamond, AlN and ZnS, while in ionic oxides most shifts were about 1 eV too high."}, "notes": ["The hole leaves the supercell charged. The screening part includes a correction of +0.41 eV for its periodic images, with the electrons' permittivity of 5.8 that our DFT code gives in r²SCAN.", "Counted from the valence band's top, as the known error's measurements of such crystals are too, a shift tells as much of that top as of the atom's charge. Counted from the Fermi level, as most spectra are, the line would lie higher by up to that top's real distance from the conduction band. The top is r²SCAN's, whose error differs between kinds of state, so a small shift between two crystals with unlike tops may be the functional's.", "A positive shift is a higher binding energy than the reference's. The initial-state part is from the level's depth in the ground state, and the screening part is positive where the hole is screened less well than in the reference. Satellites, vibrations and surfaces are left out.", "The level's depth is from the crystal's own cell, and the screening part from two runs of the supercell with the same settings, with the hole and without. There the hole's atom is a species of its own, and the others may have softer PAW files.", "The reference was calculated at its measured structure.", "The remaining notes are on the crystal's structure and ground state.", "r²SCAN puts Cu's and Ag's filled d levels too high, so such a compound's gap is typically 0.6 to 1.1 eV too narrow, and can close."], "structure": {"cell": {"a": 5.493}, "sites": [["Cu", "3c", 0, 0.5, 0.5], ["Ta", "1b", 0.5, 0.5, 0.5], ["S", "4e", 0.2576, 0.2576, 0.2576]], "relaxed_in": "r²SCAN", "starting_structure": "a calculated one from the Materials Project"}, "values": {"binding_energy_from_the_valence_band_top_eV": 23.36, "binding_energy_shift_eV": 1.76, "initial_state_part_eV": 0.82, "screening_part_eV": 0.94, "counted_from": "the valence band's top", "reference_counted_from": "the Fermi level"}, "ground_state": {"method": "r²SCAN", "program": "our DFT code", "energy_above_hull_meV_per_atom": 0, "magnetic_order": "none"}, "run_times": {"this_property": ["Our DFT code, r²SCAN DFPT permittivity and Born charges with their ground state (8 atoms, 108 k-points, 108-point k-mesh for the density and further k-points of its own for the field's response): 14 s on 4 vCPUs (AMD EPYC).", "pydefect, image-charge correction: 1 s on 4 vCPUs (Intel Xeon).", "Its runs, timed or not, include those on its reference."]}}